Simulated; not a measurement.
{"formula": "Cu3TaS4", "space_group": "P-43m", "property": "surface energy and band edges", "of": {"face": "(1 1 0)", "termination": "half a plane of Cu2S2, with CuTaS2 at 1.91 Å beneath it as cut"}, "method": {"name": "r²SCAN on a slab, with HSE06 for the band edges that are marked so", "program": "dft", "known_error": "In our tests on ten faces, ionisation energies were on average 0.4 eV off in HSE06 and 0.8 in r²SCAN, and up to 1.1 and 1.7 too low (MgO), and seven faces' affinities 0.3 and 0.4 eV off on average, and up to 0.9 and 1.2; the surface energy is untested."}, "notes": ["The band edges are the crystal's own, and leave out the face's states in the gap.", "The cut leaves half of one plane on each side, and a face that ends in a whole plane can have very different values.", "The cut breaks 9.4 Cu–S (2.36 Å) bonds per nm², besides 4.7 Cu–Ta (2.75 Å) contacts, for the two new faces together.", "The slab is bare and stoichiometric. A learned potential (PET-OMat) chose its cut and starting positions, from which r²SCAN relaxed it, with its middle held. A reconstruction may have been missed.", "The values leave out spin–orbit coupling.", "The remaining notes are on the crystal's structure and ground state.", "r²SCAN puts Cu's and Ag's filled d levels too high, so such a compound's gap is typically 0.6 to 1.1 eV too narrow, and can close."], "values": {"surface_energy_J_per_m2": 0.65, "ionisation_energy_eV": 4.96, "electron_affinity_eV": 2.86, "ionisation_energy_hse06_eV": 5.5, "electron_affinity_hse06_eV": 2.57, "gap_at_face_eV": 1.77, "empty_surface_states_below_conduction_bottom_eV": 0.33, "tensile_surface_stress_averaged_over_directions_N_per_m": 0.1, "outer_atoms_move_out_from_slab_middle_A": {"S": 0.01, "Cu": -0.39}}, "structure": {"cell": {"a": 5.493}, "sites": [["Cu", "3c", 0, 0.5, 0.5], ["Ta", "1b", 0.5, 0.5, 0.5], ["S", "4e", 0.2576, 0.2576, 0.2576]], "relaxed_in": "r²SCAN", "starting_structure": "a calculated one from the Materials Project", "slab": {"atoms": 40, "thickness_A": 19.4, "surface_cell": {"a": 5.49, "b": 7.77, "gamma": 90.0}}}, "ground_state": {"method": "r²SCAN", "program": "dft", "energy_above_hull_meV_per_atom": 0, "magnetic_order": "none"}, "run_times": {"this_property": ["The learned potential PET-OMat, first guess at the structure, which DFT may not use (8 atoms): 12 s on 4 vCPUs (AMD EPYC).", "The learned potential PET-OMat, screening and relaxations of candidate slabs, 3 runs (at most 128 atoms): from 41 s (1 face) to 3.5 min (8 faces) on 16 vCPUs, summing to 5.6 min.", "r²SCAN relaxation in a fixed cell, 7 runs (cell with vacuum): from 16 s (24 atoms, 9 k-points, 4 steps) to 53 s (48 atoms, 25 k-points, 4 steps) on 16 vCPUs (AMD EPYC), summing to 3.2 min.", "r²SCAN single point, 10 runs: from 8 s (8 atoms, 72 k-points) to 62 s (48 atoms, 9 k-points, cell with vacuum) on 4 vCPUs (AMD EPYC), summing to 4.6 min.", "r²SCAN single point, 5 runs (cell with vacuum): from 15 s (40 atoms, 12 k-points) to 39 s (32 atoms, 49 k-points) on 16 vCPUs (AMD EPYC), summing to 2.3 min.", "r²SCAN single point with band energies, 3 runs (cell with vacuum): from 46 s (48 atoms, 49 k-points, bands at 7 k-points) to 69 s (40 atoms, 12 k-points, bands at 29 k-points) on 16 vCPUs (AMD EPYC), summing to 3.0 min.", "r²SCAN single point with band energies (8 atoms, 54 k-points, bands at 1 k-point): 7 s on 4 vCPUs (AMD EPYC).", "HSE06 single point with band energies (8 atoms, 54 k-points, bands at 4 k-points): 13 s on 16 vCPUs (AMD EPYC).", "HSE06 single point, 3 runs (cell with vacuum): from 34 s (24 atoms, 6 k-points) to 97 s (32 atoms, 9 k-points) on 16 vCPUs (AMD EPYC), summing to 3.6 min.", "Together these used 5.1 vCPU-hours.", "These runs were for 3 cuts of its faces together."]}}